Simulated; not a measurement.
{"formula": "BaCe2CoS5", "space_group": "I4/mcm", "property": "band gap", "method": {"name": "HSE06, without phonons or spin–orbit coupling", "program": "dft", "known_error": "In our tests on 44 magnetic insulators of 3d metals, HSE06 missed the measured gap, mostly an edge of absorption, by 0.7 eV on average, and was usually too wide."}, "notes": ["Whether the gap is direct is judged in the zone of the magnetic cell, which is twice as large as the crystal's primitive cell and folds its bands.", "HSE06 can open a false gap in a magnetic chalcogenide, pnictide or intermetallic compound of V, Cr, Fe, Co or Ni that is really a metal, or make a real gap far too wide: in one of our tests three times the measured one.", "The remaining notes are on the crystal's structure and ground state.", "r²SCAN leaves the 4f electron of trivalent Ce at the Fermi level, which can make an insulator a metal. A partly filled 4f shell has several states in r²SCAN, and a calculation can end in one that is up to 0.1 eV per atom above the lowest.", "r²SCAN can choose the wrong magnetic order, or give one to a crystal that really has none."], "caution": "The crystal's structure or ground state is in some doubt; see the notes after the results.", "structure": {"cell": {"a": 7.897, "c": 13.536}, "sites": [["Ba", "4a", 0, 0, 0.25], ["Ce", "8h", 0.163, 0.663, 0], ["Co", "4b", 0, 0.5, 0.25], ["S", "4c", 0, 0, 0], ["S", "16l", 0.147, 0.647, 0.3639]], "relaxed_in": "r²SCAN", "starting_structure": "a measured one from the Crystallography Open Database"}, "values": {"band_gap_eV": 2.31, "gap_type": "indirect, but nearly direct", "least_direct_gap_eV": 2.32}, "ground_state": {"method": "r²SCAN", "program": "dft", "energy_above_hull_meV_per_atom": 0, "band_gap_eV": 0.29, "magnetic_order": "antiferromagnetic", "kind_of_order_is_decided_in_this_method": false}, "notes_on_the_results": {"notes": ["The remaining notes are on the crystal's structure and ground state.", "The magnetic order is undecided, since the lowest states are too close to rank with confidence.", "In its magnetic order, a distortion shifts atoms by up to 0.02 Å, which is averaged out in the structure that is given."]}, "run_times": {"this_property": ["HSE06 single point with band energies, with its SCF unconverged (36 atoms, 8 k-points, bands at 4 k-points, spin-polarised): 3.6 min on 32 vCPUs (AMD EPYC).", "HSE06 single point with band energies (36 atoms, 8 k-points, bands at 4 k-points, spin-polarised): 1.9 h on 32 vCPUs (AMD EPYC).", "Together these used 63 vCPU-hours."]}}